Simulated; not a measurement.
{"formula": "CeRu2Si2", "space_group": "I4/mmm", "property": "relaxed structure and ground state", "method": {"name": "revPBE", "program": "dft", "in_general": "The crystal is relaxed with density functional theory in a plane-wave PAW code, using revPBE, a GGA functional, with spin. DFT starts from a learned potential's guess (PET-MAD or PET-OMat) where that lies near the starting structure, and from the starting structure too where the guess goes far. A few collinear magnetic orders are tried wherever a moment survives, and the relaxation keeps the starting symmetry unless such an order lowers it. All this is at 0 K, for perfectly ordered crystals, without zero-point energy, spin–orbit coupling, a Hubbard U or long-range dispersion forces."}, "notes": ["Ce's 4f electrons are in the valence. Functionals often place such levels poorly, and we haven't tested revPBE on them."], "structure": {"cell": {"a": 4.215, "c": 9.756}, "sites": [["Ce", "2a", 0, 0, 0], ["Ru", "4d", 0, 0.5, 0.25], ["Si", "4e", 0, 0, 0.3677]], "relaxed_in": "revPBE", "starting_structure": "a measured one from the Crystallography Open Database", "before_relaxation": {"space_group": "I4/mmm", "cell": {"a": 4.185, "c": 9.794}, "sites": [["Ce", "2a", 0, 0, 0], ["Ru", "4d", 0, 0.5, 0.25], ["Si", "4e", 0, 0, 0.3684]]}}, "values": {"volume_Å3_per_atom": 17.33, "density_g_per_cm3": 7.64, "formation_energy_eV_per_atom": -0.864, "band_gap_eV": 0.0, "magnetic_order": "antiferromagnetic", "net_spin_moment_μB_per_formula_unit": 0.0, "largest_atomic_spin_moment_μB": 0.49}, "measured": ["Measured at an unlisted temperature: a = 4.185 Å and c = 9.794 Å (Lejay et al., Journal of Crystal Growth 130, 238, 1993; COD 1527725). The relaxed volume is 1.1% larger. In the measured cell, the relaxed fractional coordinates put every atom within 0.01 Å of its measured place."], "notes_on_the_results": {"notes": ["Relaxed CeRu₂Si₂: space group I4/mmm, 5 atoms in the primitive cell, 17.33 Å³ per atom, 7.64 g/cm³", "Neighbours: Ce has 8 Ru at 3.22 Å and 8 Si at 3.25 Å [2 more Si at 3.59 Å]. Ru has 4 Si at 2.40 Å, 4 Ru at 2.98 Å and 4 Ce at 3.22 Å. Si has 4 Ru at 2.40 Å, 1 Si at 2.58 Å and 4 Ce at 3.25 Å [1 more Ce at 3.59 Å].", "Formation energy: −0.864 eV per atom, from fcc Ce (space group Fm-3m), hcp Ru (space group P6_3/mmc) and Si (space group Fd-3m).", "Magnetism: undecided, since the lowest states are too close to rank with confidence. One has a net moment of 0.7 μB per formula unit, and the results here are for another, which is antiferromagnetic, with no net moment. Spins are parallel out to 4.21 Å, and opposed in all of the Ce–Ce pairs at 5.72 Å and in none at 5.96 Å. The spins form alternating (001) layers, 4.9 Å apart. The moments within atomic spheres, whose radii are about 0.4 of each atom's shortest bond and so grow with it, are Ce ±0.49 μB. DFT often gives a metal weak moments that the real one lacks, so these may not be real.", "This is the lowest state found from five collinear starts. On the structure relaxed from parallel spins, rougher runs with fewer k-points give the states these energies in meV per Ce, by the share of Ce–Ce pairs that are opposed: this order (none at 4.21 Å and all at 5.72 Å), −2.2; parallel, 0; all at 4.21 Å and half at 5.72 Å, +2.7; half at 4.21 Å and half at 5.72 Å, +5.9. With the full k-points, and relaxed only where that promised a gain, this state lies 2.5 meV per Ce below parallel spins. Relaxing this order promised next to no gain, so its structure is the one to which the parallel start relaxed. The list leaves out the state without moments, which lies at +10.1.", "Band gap (revPBE): none, so it is a metal. The density of states at the Fermi level, averaged over about 0.1 eV, is 1.02 per eV per atom."]}, "run_times": {"this_calculation": ["revPBE single point, 28 runs: from 2 s (5 atoms, 400 k-points, light settings) to 61 s (10 atoms, 576 k-points, spin-polarised) on 4 vCPUs, summing to 9.7 min.", "revPBE single point, 7 runs (spin-polarised): from 13 s (10 atoms, 216 k-points, light settings) to 64 s (10 atoms, 576 k-points) on 16 vCPUs, summing to 4.0 min.", "revPBE relaxation, 2 runs (5 atoms, 512 k-points, spin-polarised, 6 steps): 35 to 42 s each on 4 vCPUs (AMD EPYC).", "revPBE single point with band energies, 2 runs (10 atoms, 576 k-points, bands at 144 k-points, spin-polarised): 26 to 47 s each on 16 vCPUs (AMD EPYC).", "Together these used 2.1 vCPU-hours."]}}